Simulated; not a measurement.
{"formula": "Pm2Ni3OsGe4", "space_group": "P-4m2", "property": "vacancy", "of": {"defect": "Pm vacancy", "charge": 0}, "method": {"name": "r²SCAN supercell, relaxed in a fixed cell", "program": "our DFT code", "known_error": "In 25 pure metals the vacancy's energy was 0.3 eV from the measured one on average and up to 1.1 eV off; no alloy or metallic compound was checked, and of magnetic compounds only two oxides, whose O vacancies were 0.3 and 0.9 eV too high."}, "notes": ["It is in a supercell of 80 atoms that repeats every 11.6 Å.", "The 4f electrons of Pm are held in the core, so their moments are left out, and their number can't change beside a vacancy.", "In the compound the chemical potential of Pm is at most its element's, and wherever it is lower, the vacancy costs less by as much.", "The values leave out spin–orbit coupling.", "The remaining notes are on the crystal's structure and ground state.", "Pm is calculated as trivalent, with its 4f electrons held in the core, so their moment and levels are left out. Its PAW file is pslibrary's, regenerated with an added f projector that was set by agreement with VASP.", "The ground state's values with spin–orbit coupling are our DFT code's without it, plus the changes that VASP finds in r²SCAN, since our DFT code can't add it with our PAW files that hold 4f electrons in the core."], "caution": "Some of these results are doubtful; see the notes after them.", "structure": {"cell": {"a": 4.105, "c": 9.887}, "sites": [["Pm", "2g", 0, 0.5, 0.2589], ["Ni", "1a", 0, 0, 0], ["Ni", "2g", 0, 0.5, 0.6223], ["Os", "1b", 0.5, 0.5, 0], ["Ge", "1c", 0.5, 0.5, 0.5], ["Ge", "1d", 0, 0, 0.5], ["Ge", "2g", 0, 0.5, 0.8642]], "relaxed_in": "r²SCAN", "starting_structure": "a calculated one from the Alexandria database"}, "values": {"formation_energy_with_its_atom_put_in_its_element_eV": 4.48, "the_same_with_no_atom_moved_eV": 4.58, "element_as": "double hcp Pm (space group P6_3/mmc)", "change_of_net_moment_without_4f_moments_muB": 0.0}, "ground_state": {"method": "r²SCAN", "program": "our DFT code", "energy_above_hull_meV_per_atom": 14, "magnetic_order_without_4f_moments": "none"}, "notes_on_the_results": {"notes": ["The energy with no atom moved is rough, since it adds the gain by relaxing as found on the relaxation's coarser k-points.", "Relaxing moves the nearest atoms: 7 Ni by 0.01 Å outwards on average; 8 Ge by 0.04 Å inwards on average; 2 Os by 0.02 Å inwards.", "The final run's finer k-points lowered the vacancy's energy by 0.09 eV, which is included. A learned potential (PET-OMat) gave DFT its first guess, and found no other low minimum by pushing the atoms around this vacancy."]}, "run_times": {"this_property": ["The learned potential PET-OMat, relaxations of a supercell with a vacancy (79 atoms, 1 defect position): 52 s on 16 vCPUs (AMD EPYC).", "Our DFT code, r²SCAN relaxation in a fixed cell, 2 runs (16 k-points, 4 steps): 47 s (80 atoms) and 64 s (79 atoms) on 16 vCPUs.", "Our DFT code, r²SCAN single point, 4 runs (79 atoms): from 43 s (16 k-points) to 6.3 min (5×5×5 k-mesh) on 16 vCPUs (Intel Xeon), summing to 13 min.", "Our DFT code, r²SCAN single point, 2 runs (10 atoms): 18 s (128 k-points) and 63 s (1,000 k-points) on 4 vCPUs (Intel Xeon).", "Together these used 4.4 vCPU-hours.", "Its runs, timed or not, include those on the perfect crystal, but not any shared ones behind its element's energy."]}}